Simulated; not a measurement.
{"material": "Fd-3m C(110) on Pm-3m NiAl(110)", "what": "A dielectric film's permittivity, and the inverse capacitance of its ideal interface, calculated in r²SCAN+rVV10", "check_against_measurements": "The interface capacitance from this method failed its check against measurements, so it is only an ideal, abrupt interface's and shouldn't be taken for a real device's. On six measured capacitors it did worse than guessing, being about 60 m²/F too low for two of amorphous Al₂O₃, for which sapphire stood in, and from 7 too low to 9 too high for the others. The permittivities were far better than guessing, but also missed the bars that were set beforehand: the static one through a few crystals with soft modes, and the electronic one narrowly.", "cell": {"method": "Both lattices are from r²SCAN+rVV10 in VASP, and the electrode is strained to fit the film. This is the pair's smallest fit, whose faces needn't be those that would grow. The learned potential PET-MAD, with D3's dispersion, relaxed 32 placings and chose the endings and how the two lie. r²SCAN+rVV10 in our DFT code then relaxed the stack to 0.01 eV/Å, within any symmetry that it nearly had, and with the electrode's last 3 Å held where that potential left it. The DFT runs have no spin. It wasn't searched for unstable modes, and nothing tests whether the two would react.", "film": {"bulk_lattice_lengths_A": [3.559, 3.559, 3.559], "atoms": 144, "thickness_between_outer_atoms_A": 21.0, "plane_at_the_interface_before_relaxing": "8 C"}, "electrode": {"bulk_lattice_lengths_A": [2.857, 2.857, 2.857], "atoms": 30, "thickness_between_outer_atoms_A": 8.1, "plane_at_the_interface_before_relaxing": "3 Ni and 3 Al", "strain_in_the_plane": "+1.7% and +1.7%"}, "shortest_distance_across": "2.05 Å, from the electrode's Ni to the film's C"}, "warnings": ["Hydrogen closes the film's outer face."], "definitions": "The permittivity is along the film's normal. For a film of thickness t, 1/C per area is t/(ε ε₀) plus this one interface's inverse capacitance, and a capacitor's other interface adds its own. t counts from where the film would begin if all its atoms had the density of its middle, and each Å by which that plane is moved into the film adds 11.29/ε m²/F. A negative value only means that the film acts thinner than t. The added oxide thickness is the same quantity in Å of SiO₂. The electrode's imperfect screening is included. A small part of that, the Fermi level's rise within its bands, was worked out from its levels outside the program. Here t counts from 0.95 Å above the electrode's highest atom. Our DFT code's own output counts t from the input's dielectric_boundary, midway between the two sides, and lacks that small part, so it prints another value.", "with_relaxed_ions": {"method": "r²SCAN+rVV10, on 5×4 k-points with 0.15 eV of Gaussian smearing. A charged sheet over the film draws in 3×10¹² electrons per cm², and the values come from a straight line through the potential's change in the film. The ions relax in its field, at 0 K, with the film free along its normal and in shear but clamped in its plane. Constant forces cancel those that the first relaxation left.", "program": "Our DFT code (PAW, 500 eV)", "known_error": "The permittivity was a median of 4% from measurements at room temperature, on 39 crystals, but four of the five measured above 30 came out 18 to 110% too high. The inverse capacitance failed its check, and in trials on about 40 stacks a thicker film, a tighter relaxation or an electrode's finer k-mesh moved it by up to 0.8 m²/F, but for one that then fell into another structure.", "warnings": ["Some of these results are doubtful; see the notes after them."], "errors_from_the_lines_bend_and_any_leak_alone": {"permittivity": 0.1, "inverse_capacitance_m2_per_F": 0.5}, "static_permittivity": 5.88, "inverse_interface_capacitance_m2_per_F": -4.2, "added_oxide_thickness_A": -1.5, "notes_on_the_results": {"warnings": ["The gate stack's results may be inaccurate because the permittivity varies by 2.1% near the middle of the film. Use a thicker film of one material."]}}, "with_frozen_ions": {"method": "r²SCAN+rVV10, on 5×4 k-points with 0.15 eV of Gaussian smearing. A charged sheet over the film draws in 3×10¹² electrons per cm², and the values come from a straight line through the potential's change in the film. The ions are frozen.", "program": "Our DFT code (PAW, 500 eV)", "known_error": "The permittivity was 5% too high on average, against 36 measured crystals. This inverse capacitance wasn't compared with measurements. A k-mesh twice as fine moved it by up to 0.3 m²/F on ten electrodes. VASP repeated it within 0.5 on five of the six stacks that had a value in both codes.", "warnings": ["Some of these results are doubtful; see the notes after them."], "errors_from_the_lines_bend_and_any_leak_alone": {"permittivity": 0.1, "inverse_capacitance_m2_per_F": 0.5}, "electronic_permittivity": 5.88, "inverse_interface_capacitance_m2_per_F": -3.9, "added_oxide_thickness_A": -1.3, "notes_on_the_results": {"warnings": ["The gate stack's results may be inaccurate because the permittivity varies by 2.2% near the middle of the film. Use a thicker film of one material."]}}, "bulk_crystal": {"method": "The dielectric response of the film's bulk crystal in r²SCAN+rVV10, along the film's normal, at 0 K and in a fixed cell", "program": "our DFT code", "known_error": "Against measurements, the electronic value was 5% too high on average (41 crystals). The static one was a median of 5% off (43), but up to 60% too high where a mode is soft, and over three times too high in rutile.", "pressure_at_this_lattice_GPa": -0.5, "static_permittivity": 5.79, "electronic_permittivity": 5.79}, "structure": {"about": "As relaxed above. The first 144 atoms are the film's.", "cell_in_the_plane_A": [[5.033, 0.0], [0.0, 7.118]], "symbols": "C C C C C C C C C C C C C C C C C C C C C C C C C C C C C C C C C C H H C C C C C C C C C C C C C C C C C C C C C C C C C C C C C C C C C C H H C C C C C C C C C C C C C C C C C C C C C C C C C C C C C C C C C C H H C C C C C C C C C C C C C C C C C C C C C C C C C C C C C C C C C C H H Ni Al Ni Al Ni Al Ni Al Ni Al Ni Al Ni Al Ni Al Ni Al Ni Al Ni Al Ni Al Ni Al Ni Al Ni Al", "positions_A": "1.26 2.65 35.81; 0.00 1.80 35.81; 0.00 0.89 34.57; 1.26 0.00 34.57; 1.26 2.67 33.31; 5.03 1.78 33.31; 0.00 0.89 32.06; 1.26 0.00 32.06; 1.26 2.67 30.80; 0.00 1.78 30.80; 0.00 0.89 29.54; 1.26 0.00 29.54; 1.26 2.67 28.28; 0.00 1.78 28.28; 0.00 0.89 27.03; 1.26 0.00 27.03; 1.26 2.67 25.77; 0.00 1.78 25.77; 0.00 0.89 24.51; 1.26 0.00 24.51; 1.26 2.67 23.25; 0.00 1.78 23.25; 0.00 0.89 22.00; 1.26 0.00 22.00; 1.26 2.67 20.74; 0.00 1.78 20.74; 0.00 0.89 19.48; 1.26 0.00 19.48; 1.26 2.66 18.23; 0.00 1.78 18.22; 5.03 0.88 16.94; 1.26 0.01 16.94; 1.22 2.70 15.74; 5.00 1.84 15.75; 1.26 3.25 36.72; 0.00 1.20 36.72; 1.26 6.21 35.81; 0.00 5.36 35.81; 0.00 4.45 34.58; 1.26 3.56 34.58; 1.26 6.23 33.31; 5.03 5.34 33.31; 0.00 4.45 32.06; 1.26 3.56 32.06; 1.26 6.23 30.80; 0.00 5.34 30.80; 0.00 4.45 29.54; 1.26 3.56 29.54; 1.26 6.23 28.28; 0.00 5.34 28.28; 0.00 4.45 27.03; 1.26 3.56 27.03; 1.26 6.23 25.77; 0.00 5.34 25.77; 0.00 4.45 24.51; 1.26 3.56 24.51; 1.26 6.23 23.25; 0.00 5.34 23.25; 0.00 4.45 22.00; 1.26 3.56 22.00; 1.26 6.23 20.74; 0.00 5.34 20.74; 0.00 4.45 19.49; 1.26 3.56 19.49; 1.26 6.23 18.22; 5.03 5.35 18.23; 0.00 4.44 16.99; 1.25 3.57 16.99; 1.29 6.17 15.75; 0.03 5.31 15.74; 1.26 6.81 36.72; 0.00 4.76 36.72; 3.77 2.65 35.81; 2.52 1.80 35.81; 2.52 0.89 34.57; 3.77 0.00 34.57; 3.77 2.67 33.31; 2.52 1.78 33.31; 2.52 0.89 32.06; 3.77 0.00 32.06; 3.77 2.67 30.80; 2.52 1.78 30.80; 2.52 0.89 29.54; 3.77 0.00 29.54; 3.77 2.67 28.28; 2.52 1.78 28.28; 2.52 0.89 27.03; 3.77 0.00 27.03; 3.77 2.67 25.77; 2.52 1.78 25.77; 2.52 0.89 24.51; 3.77 0.00 24.51; 3.77 2.67 23.25; 2.52 1.78 23.25; 2.52 0.89 22.00; 3.77 0.00 22.00; 3.77 2.67 20.74; 2.52 1.78 20.74; 2.52 0.89 19.48; 3.77 0.00 19.48; 3.78 2.66 18.23; 2.52 1.78 18.22; 2.51 0.88 16.94; 3.78 0.01 16.94; 3.74 2.66 15.76; 2.50 1.84 15.75; 3.77 3.25 36.72; 2.52 1.20 36.72; 3.77 6.21 35.81; 2.52 5.36 35.81; 2.52 4.45 34.58; 3.77 3.56 34.58; 3.77 6.23 33.31; 2.52 5.34 33.31; 2.52 4.45 32.06; 3.77 3.56 32.06; 3.77 6.23 30.80; 2.52 5.34 30.80; 2.52 4.45 29.54; 3.77 3.56 29.54; 3.77 6.23 28.28; 2.52 5.34 28.28; 2.52 4.45 27.03; 3.77 3.56 27.03; 3.77 6.23 25.77; 2.52 5.34 25.77; 2.52 4.45 24.51; 3.77 3.56 24.51; 3.77 6.23 23.25; 2.52 5.34 23.25; 2.52 4.45 22.00; 3.77 3.56 22.00; 3.77 6.23 20.74; 2.52 5.34 20.74; 2.52 4.45 19.48; 3.77 3.56 19.48; 3.77 6.23 18.22; 2.51 5.35 18.23; 2.52 4.43 16.98; 3.77 3.58 16.98; 3.79 6.17 15.75; 2.55 5.35 15.76; 3.77 6.81 36.72; 2.52 4.76 36.72; 2.31 6.38 6.13; 4.82 6.38 6.00; 3.98 5.19 8.08; 3.14 0.45 8.03; 2.29 6.37 10.01; 4.81 6.36 10.05; 3.98 5.16 12.12; 3.14 0.45 11.99; 2.35 6.41 14.01; 4.88 6.42 13.95; 3.98 1.63 6.13; 1.47 1.63 6.00; 0.63 0.45 8.08; 4.82 2.82 8.03; 4.00 1.64 10.01; 1.48 1.65 10.05; 0.63 0.45 11.99; 4.82 2.83 12.05; 3.94 1.60 14.01; 1.41 1.59 13.95; 0.63 4.00 6.13; 3.14 4.00 6.00; 2.31 2.82 8.08; 1.47 5.19 8.03; 0.63 4.00 10.03; 3.14 4.00 10.07; 2.31 2.85 12.12; 1.47 5.18 12.05; 0.63 4.00 14.13; 3.14 4.00 14.11"}, "run_times": ["structure search with the learned potential PET-MAD and D3 (174 atoms): 597 s on 16 vCPUs (AMD EPYC).", "r²SCAN+rVV10 relaxation of the stack in our DFT code (174 atoms): 247 s on 16 vCPUs (AMD EPYC).", "r²SCAN+rVV10 gating of the stack with frozen ions in our DFT code (174 atoms): 346 s on 16 vCPUs (AMD EPYC).", "r²SCAN+rVV10 gating of the stack with relaxed ions in our DFT code (174 atoms): 1,050 s on 16 vCPUs (AMD EPYC).", "r²SCAN+rVV10 dielectric response of the bulk crystal in our DFT code (2 atoms): 11 s on 16 vCPUs (AMD EPYC)."]}